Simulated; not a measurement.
{"formula": "HfTiCo2Sb2", "space_group": "Pm", "property": "electric field gradients and quadrupole couplings", "method": {"name": "r²SCAN", "program": "dft", "known_error": "In our tests on 74 crystals, 83 quadrupole couplings of various elements lay typically 10% from the measured ones, and within 25% four times in five, though small ones can be far off."}, "notes": ["The gradients are for atoms at rest. Vzz is the tensor's principal value of largest size. A coupling is the size of eQVzz/h, for the isotope's tabulated quadrupole moment Q (Stone, IAEA, INDC(NDS)-0833, 2021). A site's number counts its element's sites in the structure's order.", "Spin–orbit coupling is left out, which can move the gradients at and beside Hf and Sb. In our tests it moved some heavy elements' by next to nothing, and Bi's in Bi₂Se₃ by over half.", "The remaining notes are on the crystal's structure and ground state.", "r²SCAN puts the magnetic metals Cr, Fe and Co too low in energy beside many of their compounds, so one that has been made can seem unstable, most of all where that element is among its competing phases.", "The gap in r²SCAN is typically 20 to 30% too narrow, by our tests."], "caution": "Some of these results are doubtful; see the notes after them.", "structure": {"cell": {"a": 8.407, "b": 4.205, "c": 12.608, "beta": 109.46}, "sites": [["Hf", "1a", 0, 0, 0], ["Hf", "1a", 0.2498, 0, 0.4984], ["Hf", "1a", 0.502, 0, 0.0013], ["Hf", "1b", 0.1242, 0.5, 0.7482], ["Ti", "1a", 0.7509, 0, 0.5003], ["Ti", "1b", 0.376, 0.5, 0.2514], ["Ti", "1b", 0.6269, 0.5, 0.7504], ["Ti", "1b", 0.8761, 0.5, 0.2501], ["Co", "1a", 0.0563, 0, 0.6211], ["Co", "1a", 0.3161, 0, 0.1292], ["Co", "1a", 0.5669, 0, 0.625], ["Co", "1a", 0.8148, 0, 0.1298], ["Co", "1b", 0.1873, 0.5, 0.3711], ["Co", "1b", 0.4418, 0.5, 0.873], ["Co", "1b", 0.687, 0.5, 0.3752], ["Co", "1b", 0.9326, 0.5, 0.8732], ["Sb", "1a", 0.1258, 0, 0.2498], ["Sb", "1a", 0.3797, 0, 0.7485], ["Sb", "1a", 0.6273, 0, 0.254], ["Sb", "1a", 0.8704, 0, 0.7476], ["Sb", "1b", 0.2521, 0.5, 0.0025], ["Sb", "1b", 0.505, 0.5, 0.5001], ["Sb", "1b", 0.7515, 0.5, 0.0019], ["Sb", "1b", 0.9942, 0.5, 0.4957]], "relaxed_in": "r²SCAN", "starting_structure": "a calculated one from the Open Quantum Materials Database"}, "values": {"sites": {"Hf1": {"Vzz_1e21_V_per_m2": -1.81, "asymmetry": 0.76, "isotope": "177Hf", "quadrupole_coupling_size_MHz": 148, "highest_NQR_line_MHz": 29.7}, "Hf2": {"Vzz_1e21_V_per_m2": -1.62, "asymmetry": 0.88, "isotope": "177Hf", "quadrupole_coupling_size_MHz": 132, "highest_NQR_line_MHz": 25.9}, "Hf3": {"Vzz_1e21_V_per_m2": -1.01, "asymmetry": 0.37, "isotope": "177Hf", "quadrupole_coupling_size_MHz": 82.3, "highest_NQR_line_MHz": 17.4}, "Hf4": {"Vzz_1e21_V_per_m2": -1.4, "asymmetry": 0.92, "isotope": "177Hf", "quadrupole_coupling_size_MHz": 114, "highest_NQR_line_MHz": 22.3}, "Ti1": {"Vzz_1e21_V_per_m2": -0.26, "asymmetry": 0.9, "isotope": "49Ti", "quadrupole_coupling_size_MHz": 1.53, "highest_NQR_line_MHz": 0.299}, "Ti2": {"Vzz_1e21_V_per_m2": 0.37, "asymmetry": 0.46, "isotope": "49Ti", "quadrupole_coupling_size_MHz": 2.23, "highest_NQR_line_MHz": 0.467}, "Ti3": {"Vzz_1e21_V_per_m2": 0.32, "asymmetry": 0.96, "isotope": "49Ti", "quadrupole_coupling_size_MHz": 1.89, "highest_NQR_line_MHz": 0.366}, "Ti4": {"Vzz_1e21_V_per_m2": -0.22, "asymmetry": 0.81, "isotope": "49Ti", "quadrupole_coupling_size_MHz": 1.31, "highest_NQR_line_MHz": 0.261}, "Co1": {"Vzz_1e21_V_per_m2": 1.94, "asymmetry": 0.0, "isotope": "59Co", "quadrupole_coupling_size_MHz": 19.7, "highest_NQR_line_MHz": 4.22}, "Co2": {"Vzz_1e21_V_per_m2": -2.12, "asymmetry": 0.92, "isotope": "59Co", "quadrupole_coupling_size_MHz": 21.6, "highest_NQR_line_MHz": 4.2}, "Co3": {"Vzz_1e21_V_per_m2": -1.64, "asymmetry": 0.03, "isotope": "59Co", "quadrupole_coupling_size_MHz": 16.7, "highest_NQR_line_MHz": 3.58}, "Co4": {"Vzz_1e21_V_per_m2": -2.08, "asymmetry": 0.94, "isotope": "59Co", "quadrupole_coupling_size_MHz": 21.1, "highest_NQR_line_MHz": 4.1}, "Co5": {"Vzz_1e21_V_per_m2": 1.96, "asymmetry": 0.98, "isotope": "59Co", "quadrupole_coupling_size_MHz": 19.9, "highest_NQR_line_MHz": 3.82}, "Co6": {"Vzz_1e21_V_per_m2": 1.93, "asymmetry": 0.15, "isotope": "59Co", "quadrupole_coupling_size_MHz": 19.6, "highest_NQR_line_MHz": 4.19}, "Co7": {"Vzz_1e21_V_per_m2": 0.141, "asymmetry": 0.11, "isotope": "59Co", "quadrupole_coupling_size_MHz": 1.43, "highest_NQR_line_MHz": 0.307}, "Co8": {"Vzz_1e21_V_per_m2": 2.03, "asymmetry": 0.2, "isotope": "59Co", "quadrupole_coupling_size_MHz": 20.6, "highest_NQR_line_MHz": 4.39}, "Sb1": {"Vzz_1e21_V_per_m2": -3.08, "asymmetry": 0.06, "Vzz_axis": "at 56° to its shortest bond (to Co)", "isotope": "121Sb", "quadrupole_coupling_size_MHz": 40.5, "highest_NQR_line_MHz": 12.1}, "Sb2": {"Vzz_1e21_V_per_m2": 2.96, "asymmetry": 0.61, "Vzz_axis": "towards a neighbouring Co", "isotope": "121Sb", "quadrupole_coupling_size_MHz": 38.9, "highest_NQR_line_MHz": 11.0}, "Sb3": {"Vzz_1e21_V_per_m2": -1.54, "asymmetry": 0.65, "Vzz_axis": "at 56° to its shortest bond (to Co)", "isotope": "121Sb", "quadrupole_coupling_size_MHz": 20.2, "highest_NQR_line_MHz": 5.65}, "Sb4": {"Vzz_1e21_V_per_m2": -2.53, "asymmetry": 0.07, "Vzz_axis": "towards a neighbouring Co", "isotope": "121Sb", "quadrupole_coupling_size_MHz": 33.3, "highest_NQR_line_MHz": 9.98}, "Sb5": {"Vzz_1e21_V_per_m2": -2.5, "asymmetry": 0.59, "Vzz_axis": "along b", "isotope": "121Sb", "quadrupole_coupling_size_MHz": 32.8, "highest_NQR_line_MHz": 9.3}, "Sb6": {"Vzz_1e21_V_per_m2": 2.64, "asymmetry": 0.44, "Vzz_axis": "at 88° to its shortest bond (to Co)", "isotope": "121Sb", "quadrupole_coupling_size_MHz": 34.6, "highest_NQR_line_MHz": 10.0}, "Sb7": {"Vzz_1e21_V_per_m2": 2.8, "asymmetry": 0.64, "Vzz_axis": "at 53° to its shortest bond (to Co)", "isotope": "121Sb", "quadrupole_coupling_size_MHz": 36.7, "highest_NQR_line_MHz": 10.3}, "Sb8": {"Vzz_1e21_V_per_m2": -2.13, "asymmetry": 0.59, "Vzz_axis": "towards a neighbouring Co", "isotope": "121Sb", "quadrupole_coupling_size_MHz": 28.0, "highest_NQR_line_MHz": 7.93}}}, "ground_state": {"method": "r²SCAN", "program": "dft", "energy_above_hull_meV_per_atom": 9, "magnetic_order": "none"}, "notes_on_the_results": {"notes": ["By Löwdin's projections, Sb1's p orbital along the axis of Vzz holds 1.26 electrons, and the two across it 1.27 each on average; Sb2's p orbital along the axis of Vzz holds 1.25 electrons, and the two across it 1.26 each on average; Sb7's p orbital along the axis of Vzz holds 1.26 electrons, and the two across it 1.25 each on average. These counts move charge from anions to cations, so they compare only between sites with like neighbours, and to about 0.03 electron. In our tests an imbalance of under 0.2 electron followed the gradient poorly.", "Where the asymmetry is near 1, Vzz's sign and axis say little."]}, "run_times": {"this_property": ["r²SCAN single point with electric field gradients (24 atoms, 120 k-points): 86 s on 16 vCPUs (AMD EPYC).", "r²SCAN single point (24 atoms, 120 k-points): 98 s on 16 vCPUs (AMD EPYC).", "Together these used 49 vCPU-minutes."]}}